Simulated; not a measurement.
{"formula": "C19H20O4", "space_group": "P1", "property": "refractive index and optical absorption", "method": {"name": "r²SCAN+rVV10 by independent particles, moved to HSE06's gap, without excitons, local fields, phonons or spin–orbit coupling", "program": "dft", "known_error": "In our tests on three crystals of molecules or rare-gas atoms the refractive index was 6 to 9% too high, partly because their relaxed cells are denser than the measured ones."}, "notes": ["Local fields, which are strong in a molecule or a molecular ion, would lower the index most along its bonds, and can halve the birefringence, though they hardly changed a carbonate's.", "The onsets rest on HSE06's gap, which is too narrow in such crystals, and leave out excitons, which lower a real edge and so take back much of that error, or reverse it. In our two tests, that gap lay 0.3 and 0.4 eV above the measured edge of absorption.", "Coordinates of k are in the reciprocal axes of the conventional cell.", "The remaining notes are on the crystal's structure and ground state.", "In a crystal of molecules, the gap in r²SCAN+rVV10 was typically 35 to 45% narrower than by G₀W₀ in our tests."], "structure": {"cell": {"a": 5.175, "b": 7.5, "c": 9.775, "alpha": 77.64, "beta": 83.5, "gamma": 87.7}, "sites": [["C", "1a", 0, 0, 0], ["C", "1a", -0.0138, 0.8994, 0.5497], ["C", "1a", -0.0084, 0.7274, 0.6373], ["C", "1a", 0.1326, 0.5612, 0.2819], ["C", "1a", 0.1482, 0.218, 0.4584], ["C", "1a", 0.1593, 0.7541, 0.1927], ["C", "1a", 0.1682, 0.0308, 0.5533], ["C", "1a", 0.1735, 0.4031, 0.2006], ["C", "1a", 0.1784, 0.6835, 0.7315], ["C", "1a", 0.1866, 0.2135, 0.2984], ["C", "1a", 0.3089, 0.5287, 0.397], ["C", "1a", 0.3171, 0.3643, 0.482], ["C", "1a", 0.3547, 0.9849, 0.6476], ["C", "1a", 0.359, 0.8132, 0.7364], ["C", "1a", 0.4302, 0.4185, 0.1101], ["C", "1a", 0.454, 0.1404, 0.258], ["C", "1a", 0.8115, 0.0619, 0.8924], ["C", "1a", 0.8447, 0.2583, 0.8135], ["C", "1a", 0.9755, 0.8043, 0.0801], ["H", "1a", 0.0363, 0.2779, 0.7537], ["H", "1a", 0.006, 0.7181, 0.002], ["H", "1a", 0.0216, 0.4102, 0.1304], ["H", "1a", 0.0443, 0.1223, 0.2769], ["H", "1a", 0.1239, 0.8459, 0.2659], ["H", "1a", 0.1837, 0.55, 0.801], ["H", "1a", 0.3594, 0.7769, 0.1449], ["H", "1a", 0.4195, 0.6424, 0.4111], ["H", "1a", 0.4356, 0.339, 0.5688], ["H", "1a", 0.5005, 0.0817, 0.6534], ["H", "1a", 0.5034, 0.7799, 0.8101], ["H", "1a", 0.6146, 0.0393, 0.947], ["H", "1a", 0.6976, 0.2968, 0.7402], ["H", "1a", 0.8231, 0.3517, 0.8856], ["H", "1a", 0.7725, 0.7842, 0.1254], ["H", "1a", 0.8355, 0.9672, 0.8204], ["H", "1a", 0.8366, 0.9323, 0.4786], ["H", "1a", 0.8477, 0.628, 0.633], ["H", "1a", 0.9302, 0.546, 0.3317], ["H", "1a", 0.9442, 0.264, 0.4753], ["O", "1a", 0.1634, 0.101, 0.0213], ["O", "1a", 0.5107, 0.5388, 0.0154], ["O", "1a", 0.5598, 0.9994, 0.3052], ["O", "1a", 0.5861, 0.2667, 0.152]], "relaxed_in": "r²SCAN+rVV10", "starting_structure": "a measured one from the Crystallography Open Database"}, "values": {"refractive_index_at_long_wavelengths": 1.7, "electronic_permittivity": 2.89, "refractive_index_at_589_nm": 1.73, "refractive_index_at_589_nm_by_polarisation": {"at 42° from c": 1.58, "at 28° from a": 1.74, "at 38° from b": 1.84}, "birefringence_at_long_wavelengths": 0.238, "birefringence_at_589_nm": 0.261, "abbe_number": 35, "onset_of_direct_absorption_at_1_per_μm_eV": 5.01, "onset_above_band_gap_eV": 0.04, "onset_of_direct_absorption_at_10_per_μm_eV": 5.31, "direct_absorption_at_589_nm_per_μm": 0, "efficiency_of_an_ideal_solar_cell_0.5_μm_thick_by_direct_absorption_percent": 0.0}, "ground_state": {"method": "r²SCAN+rVV10", "program": "dft", "energy_above_hull_meV_per_atom": 170, "magnetic_order": "none"}, "notes_on_the_results": {"notes": ["Every transition is moved up by 0.92 eV, which makes the least direct gap 5.01 eV, as in HSE06. The band gap in HSE06 is 4.98 eV, and without phonons nothing is absorbed between the two.", "The transition across r²SCAN+rVV10's least direct gap, at a point near k = (0.49, 0.12, −0.1), is weak: its Kane energy 2|p|²/m is 0.11 eV, as a mean over polarisations. The first transition at that point whose mean Kane energy is 1 eV or more lies 0.92 eV higher.", "Some polarisation reaches 1 per μm at 5.01 eV, and at 5.31 eV all of them do, a spread of 0.30 eV. The first polarisation lies at 22° from a and the last at 43° from b, 84° apart.", "Up to 12 eV, the mean ε₂, smoothed by 0.1 eV, has peaks of 2.7 at 5.9 eV, 1.4 at 7.0 eV and 2.0 at 7.8 eV.", "The remaining notes are on the crystal's structure and ground state.", "Its volume ends 8% smaller than in the measured structure from which it began. The calculation leaves out thermal and zero-point expansion."]}, "run_times": {"this_property": ["HSE06 single point with band energies (43 atoms, 18 k-points, bands at 9 k-points): 30 s on 16 vCPUs (AMD EPYC).", "r²SCAN+rVV10 single point with independent-particle optics (43 atoms, 60 k-points, 30-point k-mesh for the optics, 156 bands, k·p interpolation between the k-points): 21 s on 16 vCPUs (AMD EPYC).", "r²SCAN+rVV10 single point with independent-particle optics (43 atoms, 60 k-points, 1 k-point for the optics, 63 empty bands): 40 s on 16 vCPUs (AMD EPYC).", "Together these used 24 vCPU-minutes."]}}